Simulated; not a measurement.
{"formula": "CoInTeO6", "space_group": "P312", "property": "band gap under pressure", "method": {"name": "r²SCAN+U (U = 2.3 eV on Co), from cells of slightly less and more volume with the shape and atoms relaxed, at 0 K", "program": "dft", "known_error": "In our tests of r²SCAN on nine mostly stiff crystals without moments, the gap's dE/d ln V was on average 1.0 eV from the measured one and its dE/dP 7 meV per GPa, though a soft crystal's error per GPa can be many times that."}, "notes": ["The slopes leave out spin–orbit coupling, which can change them.", "The remaining notes are on the crystal's structure and ground state.", "In a compound of low-spin Fe, Co or Ni without moments, the gap in r²SCAN+U can be too wide as well as too narrow."], "values": {"gap_slope_with_pressure_meV_per_GPa": 39.0, "gap_slope_with_log_volume_eV": -7.04, "least_direct_gap_slope_with_log_volume_eV": -7.61, "hydrostatic_bulk_modulus_GPa": 180}, "structure": {"cell": {"a": 4.982, "c": 4.623}, "sites": [["Co", "1a", 0, 0, 0], ["In", "1d", "1/3", "2/3", 0.5], ["Te", "1e", "2/3", "1/3", 0], ["O", "6l", 0.3301, 0.0239, 0.7729]], "relaxed_in": "r²SCAN+U (U = 2.3 eV on Co)", "starting_structure": "a guess, made by putting other elements into another crystal's structure, and relaxing or resizing it with learned potentials"}, "ground_state": {"method": "r²SCAN+U", "program": "dft", "energy_above_hull_meV_per_atom": 0, "band_gap_eV": 2.28, "band_gap_with_spin_orbit_eV": 2.28, "magnetic_order": "none"}, "notes_on_the_results": {"notes": ["With 2% less and more volume (steps of 0.02 in ln V), and the shape and atoms relaxed, the pressure changes by +3.77 and −3.44 GPa, which is a bulk modulus of 180 GPa. Each 1% of volume changes a by 0.24% and c by 0.52%.", "The r²SCAN+U gap changes by +141 meV when squeezed and by −141 meV when stretched, so dE/d ln V is −7.04 eV and dE/dP is 39.0 meV per GPa.", "The least direct gap changes by +152 meV when squeezed and by −153 meV when stretched, so its dE/d ln V is −7.61 eV and its dE/dP is 42.2 meV per GPa."]}, "run_times": {"this_property": ["r²SCAN+U relaxation in a fixed cell, 5 runs (9 atoms, 8×8×8 k-mesh): from 9 s (3 steps) to 24 s (2 steps) on 16 vCPUs (AMD EPYC), summing to 76 s.", "r²SCAN+U single point with band energies, 3 runs (9 atoms, 8×8×8 k-mesh): from 21 s (bands at 36 k-points) to 23 s (bands at 50 k-points) on 4 vCPUs (AMD EPYC), summing to 67 s.", "Together these used 25 vCPU-minutes."]}}